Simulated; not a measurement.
{"formula": "GdFeO3", "space_group": "Pnma", "property": "the elastic constants, and the bulk, shear and Young's moduli", "method": {"name": "small strains, starting from the crystal as relaxed in BEEF-vdW", "program": "VASP 6.6.1", "run_in": "BEEF-vdW", "as_run": ["VASP strained the relaxed crystal, in BEEF-vdW."], "in_general": "The cell is strained slightly along each independent direction, its atoms are relaxed, and the elastic constants are read from the stresses, in the ground state's own method and magnetic order. The moduli are Hill's means for a dense polycrystal at 0 K. They say how a perfect crystal gives at first, and nothing of when it yields or breaks. Our DFT code, VASP or ABINIT gives the forces and stresses, and our own scripts fit the constants to them. Outside our DFT code they also relax the atoms, and they correct VASP's stress for its cutoff."}, "notes": ["VASP strained the relaxed crystal, in BEEF-vdW."], "structure": {"cell": {"a": 5.703, "b": 7.764, "c": 5.404}, "sites": [["Gd", "4c", 0.0659, 0.25, 0.483], ["Fe", "4a", 0, 0, 0], ["O", "4c", 0.4636, 0.25, 0.6059], ["O", "8d", 0.1966, 0.5548, 0.6967]], "relaxed_in": "BEEF-vdW", "starting_structure": "a measured one from the Crystallography Open Database"}, "values": {"bulk_modulus_in_GPa": 156, "shear_modulus_in_GPa": 69, "Young's_modulus_in_GPa": 180}, "notes_on_the_results": {"notes": ["Elastic constants in GPa (atoms relaxed under strains of about 1%, x along a and y in the plane of a and b): C₁₁ = 242, C₁₂ = 124, C₁₃ = 114, C₂₂ = 220, C₂₃ = 109, C₃₃ = 253, C₄₄ = 75.3, C₅₅ = 57.2, C₆₆ = 97.0.", "A polycrystal, by Hill's mean: bulk modulus 156 GPa, shear modulus 68.9 GPa, Young's modulus 180 GPa, Poisson's ratio 0.31."]}, "run_times": {"this_calculation": ["The learned potential PET-OMat, finite-difference Hessian to precondition DFT's relaxation, 7 runs (20 atoms): 10 to 12 s each on 4 vCPUs (AMD EPYC), summing to 77 s.", "VASP, BEEF-vdW relaxation in a fixed cell for the elastic constants, 7 runs (20 atoms, 240 k-points, spin-polarised): from 82 min to 3.0 h (both of those: 3 steps) on 32 vCPUs, summing to 16 h.", "Together these used 510 vCPU-hours."]}}